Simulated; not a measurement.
{"formula": "LiBeInBr4", "space_group": "P2_1/m", "property": "relaxed structure and formation energy", "method": {"name": "r²SCAN+rVV10", "program": "dft"}, "notes": ["The hull is built from a list of measured and predicted phases of these elements, in the same method. Most of those were relaxed by a learned potential and then loosely by DFT, which in a few left the potential's cell as it was.", "A label such as Br1 counts that element's sites, in the structure's order.", "The formation energy is relative to bcc Li, hcp Be, fcc In and solid Br₂.", "Our list of phases has no other structure of this formula, so none was compared.", "The gap of a halide in r²SCAN+rVV10 is typically 25 to 35% too narrow, by our tests."], "caution": "Some of these results are doubtful; see the notes after them.", "values": {"formation_energy_eV_per_atom": -1.169, "energy_above_hull_meV_per_atom": 34, "cohesive_energy_eV_per_atom": 3.18, "band_gap_eV": 3.66, "gap_is_direct": false, "least_direct_gap_eV": 3.97, "density_g_per_cm3": 4.02, "volume_Å3_per_atom": 26.6, "magnetic_order": "none", "dimensions_of_bonding": 3, "is_polar": false, "nearest_neighbours_Å": {"Be–Br": 2.17, "Li–Br": 2.54, "In–Br": 3.27}, "neighbours": {"Li": "4 Br (1 at 2.54, 2 at 2.65 and 1 at 2.66 Å) [LiBr₄, with angles of 82, 86, 98 and 139°]", "Be": "4 Br (1 at 2.17, 2 at 2.19 and 1 at 2.21 Å) [BeBr₄ tetrahedron, angles 105 to 112°]", "In": "9 Br at 3.27 to 3.68 Å and 1 Be at 3.63 Å", "Br1": "1 Be at 2.21 Å, 1 Li at 2.66 Å and 4 In (1 at 3.54, 1 at 3.55 and 2 at 3.68 Å)", "Br2": "1 Be at 2.17 Å, 1 Li at 2.54 Å and 1 In at 3.27 Å", "Br3": "1 Be at 2.19 Å, 1 Li at 2.65 Å and 2 In at 3.29 and 3.47 Å"}, "shortest_distances_of_other_pairs_Å": {"Li–Be": 3.16}, "lowest_mixture_of_other_formulas": [{"formula": "BeIn2Br4", "space_group": "P2_1", "share_of_atoms": 0.5, "formation_energy_eV_per_atom": -0.92, "structure_is_by_analogy": true}, {"formula": "Li2BeBr4", "space_group": "Pnma", "share_of_atoms": 0.5, "formation_energy_eV_per_atom": -1.486, "structure_is_by_analogy": true}], "energy_above_that_mixture_meV_per_atom": 34}, "structure": {"cell": {"a": 6.213, "b": 7.197, "c": 8.752, "beta": 107.89}, "sites": [["Li", "2e", 0.2233, 0.25, 0.3835], ["Be", "2e", 0.6923, 0.25, 0.3129], ["In", "2e", 0.2703, 0.25, 0.9196], ["Br", "2e", 0.8606, 0.25, 0.1246], ["Br", "2e", 0.9487, 0.25, 0.5462], ["Br", "4f", 0.468, 0.0083, 0.2788]], "relaxed_in": "r²SCAN+rVV10", "before_relaxation": {"source": "a calculated one from the Alexandria database", "space_group": "P2_1/m", "cell": {"a": 6.276, "b": 8.228, "c": 8.772, "beta": 105.48}, "sites": [["Li", "2e", 0.2025, 0.25, 0.3354], ["Be", "2e", 0.6997, 0.25, 0.2979], ["In", "2e", 0.3113, 0.25, 0.914], ["Br", "2e", 0.8528, 0.25, 0.0964], ["Br", "2e", 0.957, 0.25, 0.5183], ["Br", "4f", 0.4738, 0.038, 0.2693]]}}, "notes_on_the_results": {"notes": ["DFT reaches this structure both by itself and after a learned potential has taken the relaxation's first steps. No distortion of lower symmetry was looked for, except any that an order of spins or orbitals brings, so the crystal may be unstable against one.", "The crystal's relaxation moved far from the starting structure.", "Through its 4 Br, Li shares a face with 1 In, edges with 2 Be, and corners with 6 In. Through its 4 Br, Be shares a face with 1 In, edges with 2 Li and 2 In, and corners with 2 In. Through its 9 Br, In shares faces with 1 Li, 1 Be and 2 In, edges with 2 Be and 2 In, and corners with 6 Li, 2 Be and 4 In.", "No moments survive from a start with parallel spins.", "The band gap is indirect, from a point near k = (0, 0.3, 0.5) to a point near k = (0.08, 0, −0.02). The least direct gap lies at a point near k = (0.11, 0.4, 0.33). Here k is in the reciprocal axes of the conventional cell."], "on_the_method": {"known_error": "On compounds with a large volume per atom in our tests, it missed measured formation enthalpies by 0.06 eV per atom and volumes by 1.7% on average. Its competing phases and elements may have used any of our builds. Put on one zero, their energies agreed within 0.13 meV per atom in nine of ten, but about one magnetic run in fifty ended in another state."}}, "run_times": {"relaxation_and_ground_state": ["The learned potential PET-MAD, first guess at the structure, which DFT may not use (14 atoms): 15 s on 4 vCPUs (Intel Xeon).", "r²SCAN+rVV10 single point, 2 runs (14 atoms, 24 k-points, spin-polarised): 30 to 32 s each on 4 vCPUs (Intel Xeon).", "r²SCAN+rVV10 relaxation, 4 runs (14 atoms): from 7 s (24 k-points, 2 steps) to 14 s (24 k-points, 8 steps) on 16 vCPUs (Intel Xeon), summing to 44 s.", "r²SCAN+rVV10 single point with band energies, 3 runs (14 atoms, 24 k-points): from 7 s (bands at 27 k-points) to 12 s (bands at 64 k-points) on 16 vCPUs (Intel Xeon), summing to 29 s.", "Together these used 25 vCPU-minutes."]}}